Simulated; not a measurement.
{"material": "amorphous SiO₂/largely crystalline HfO₂ with an oxide layer of 50% Al and 50% Hg", "family": "dipole layers between amorphous silica and largely crystalline hafnia", "design": {"dopant": "Hg", "codopant": "Al", "share": 50}, "added_cations_1e14_per_cm2": {"Al": 3.63, "Hg": 3.63}, "method": "Learned potentials made this structure. NEP89 quenched the two films, and PET-MAD relaxed them, and then, with every mass set to 25 u, melted the middle of the stack at 5000 K, held it at 3200 K for 4.5 ps, cooled it to 1400 K in 9 ps and then to 100 K, and relaxed it. r²SCAN at 500 eV (PAW, Γ point, dipole correction) then relaxed it for up to 12 steps, towards 0.12 eV/Å. Atoms tagged 0 stayed where the potentials put them, and those tagged 2 moved as one body. The undoped stacks' and crystalline oxides' values were calculated beforehand in the DFT code, with the same PAW files. A threshold shift is the vacuum step of a blank, which is the same stack with a layer of HfO₂, less this stack's.", "check_against_measurements": "This method missed its check: for six elements, differences between mean shifts were 0.32 V off, where 0.25 was allowed and predicting no change gives 0.44. That supports a large change's direction, and not its size. The other quantities are unchecked. Measured with Al alone, in other stacks: +40 mV for each 10¹⁴/cm² (Suarez-Segovia et al., IEEE Electron Device Letters), and +0.12 V for 0.56 nm of its oxide (Zheng et al., IEEE Transactions on Electron Devices, 2022). No measured shift was compared for Hg.", "limits": "There is no silicon channel, gate metal or fixed charge, and the layer was put at the interface by hand. The potentials have no explicit long-range electrostatics. PET-MAD's energies favour large dipoles more than r²SCAN's do, so it probably exaggerates differences between layers. The slab's free faces can set its gap. The melt's height is fixed by an assumed volume for each oxide, which the added thickness mostly repeats.", "note": "This is one small glass. Its step scatters from glass to glass by 0.6 to 1.2 V, depending on the layer, so only the mean of many is a prediction. A state's shares are as the DFT code divides it among the atoms, and another division would give other shares.", "zero_of_the_shifts": "The blank only adds HfO₂ to HfO₂, which should shift nothing, yet its vacuum step lies 0.26 ± 0.05 V from that of the stack with no layer, for an unknown cause. So the zero of these shifts is unsure by about that much, and those from the blank were mostly more negative than the measured ones.", "threshold_shift_of_all_cells_V": {"mean": -0.323, "standard_error": 0.075, "cells": 103, "mean_from_the_stack_with_no_layer": -0.052}, "r2SCAN": {"vacuum_step_hafnia_less_silica_eV": -1.156, "slab_gap_eV": 2.483, "highest_filled_state_shares": {"O": 0.94, "Si": 0.0, "Hf": 0.05, "Hg": 0.01, "Al": 0.0}, "lowest_empty_state_shares": {"O": 0.47, "Si": 0.02, "Hf": 0.03, "Hg": 0.47, "Al": 0.01}, "threshold_shift_V": 0.011, "largest_force_left_eV_per_angstrom": 2.72, "dopants": {"Al": {"effective_coordination_number": 3.91, "oxygen_bond_angstrom": 1.765, "share_of_its_oxygens_on_Si": 0.6, "share_of_its_oxygens_on_Hf": 0.4}, "Hg": {"effective_coordination_number": 2.52, "oxygen_bond_angstrom": 2.095, "share_of_its_oxygens_on_Si": 0.4, "share_of_its_oxygens_on_Hf": 0.7}}, "Si_O_Si_bridges": 41, "oxygens_on_one_Si": 14, "O_O_bonds": 0}, "structure_from_the_learned_potentials": {"cell_angstrom": [10.5, 10.5, 29.0], "elements": "O O O O O O O O O Si O O Si Si O Si Si Si O O O O O O O Si O O O O O Si O O O O O O O O O O Si Si Si O Si O O O Si O O O Si Si O O Si Si Si O Si O Si Si O O Si O Si Si O Hf O O Hf Hf Hf O O Hf Hf O O O O Hf O O O O Hf Hf Hf Hf Hf O O O O Hf Hf O O O Hf O Hf O O O Hf Hf O O Hf O O Hf O Hf O O O Hf Hf O O O O O O Hf O O O O O O O O O O O O O O Hg Al O Hg O Al O O Al O O Hg Hg Al", "tags": "011011101101010001010010001001110010000111001101111111010001000001001111211122121221111211221111112221122222122211212222221212211111221222121111111111111111111111", "positions_angstrom": [[2.528, 2.356, 7.93], [2.398, 8.218, 11.313], [0.282, 1.095, 15.157], [9.384, 2.866, 5.657], [5.143, 4.194, 12.673], [0.273, 3.77, 11.514], [2.765, 7.463, 14.084], [5.701, 1.542, 8.315], [4.851, 2.146, 10.794], [1.48, 7.568, 10.151], [9.777, 0.232, 5.926], [1.194, 6.051, 10.628], [1.121, 2.605, 8.704], [10.267, 1.748, 13.733], [4.651, 5.591, 5.387], [5.046, 5.304, 8.541], [5.757, 1.38, 6.702], [9.122, 8.975, 9.783], [10.267, 6.33, 7.742], [9.033, 1.202, 12.768], [6.161, 8.542, 8.044], [0.676, 4.146, 8.547], [9.932, 3.266, 14.072], [8.3, 8.687, 6.375], [2.06, 7.514, 8.528], [2.782, 2.344, 6.311], [2.834, 3.365, 11.856], [6.246, 7.569, 5.601], [6.214, 5.723, 7.509], [8.044, 7.756, 9.539], [0.05, 8.356, 10.26], [10.382, 5.302, 11.252], [2.756, 3.814, 5.623], [6.211, 10.37, 6.228], [7.435, 1.982, 10.396], [10.495, 1.789, 7.862], [9.468, 9.701, 8.381], [2.093, 6.323, 6.218], [4.251, 1.66, 6.089], [6.084, 8.601, 10.83], [1.338, 1.948, 10.143], [8.571, 10.089, 10.813], [6.706, 8.83, 6.547], [8.045, 3.649, 6.243], [6.058, 7.769, 12.233], [4.369, 1.811, 13.359], [3.29, 5.213, 6.206], [5.239, 0.222, 17.782], [1.092, 1.61, 12.768], [5.263, 6.578, 9.543], [4.368, 2.903, 12.133], [5.691, 3.982, 9.276], [6.541, 0.589, 12.373], [9.866, 5.909, 12.629], [1.117, 7.121, 7.256], [7.886, 0.866, 11.609], [1.428, 1.684, 5.662], [7.371, 4.934, 5.415], [9.78, 4.975, 8.508], [1.417, 2.657, 11.598], [6.162, 5.963, 5.904], [6.855, 2.518, 6.266], [9.676, 9.382, 6.81], [8.59, 4.231, 7.683], [10.389, 1.69, 6.23], [6.393, 7.801, 9.46], [3.717, 4.89, 7.736], [0.492, 8.458, 6.565], [4.417, 10.378, 16.323], [9.296, 5.259, 10.017], [5.993, 2.415, 9.684], [3.321, 8.177, 12.696], [3.387, 9.136, 23.613], [3.417, 4.391, 18.021], [1.203, 0.416, 17.864], [5.082, 3.166, 17.631], [1.638, 2.736, 23.183], [1.638, 7.985, 23.18], [0.033, 4.476, 17.933], [6.889, 6.696, 23.549], [3.342, 8.065, 19.557], [3.387, 5.321, 22.082], [5.138, 7.984, 23.181], [10.33, 5.612, 19.825], [5.634, 6.534, 14.843], [1.642, 2.952, 17.424], [4.585, 6.173, 17.681], [10.391, 0.071, 22.082], [10.288, 5.069, 16.049], [1.709, 5.559, 18.048], [10.385, 3.886, 23.606], [5.136, 9.451, 21.793], [1.727, 1.601, 19.434], [5.108, 1.638, 19.338], [4.956, 6.944, 19.518], [10.344, 9.498, 18.51], [9.202, 5.059, 14.351], [0.059, 8.211, 19.995], [10.388, 6.697, 23.549], [3.389, 1.446, 23.555], [1.638, 4.2, 21.791], [7.058, 9.534, 18.083], [3.882, 6.901, 15.703], [8.64, 9.455, 21.789], [1.64, 1.474, 21.601], [8.641, 6.726, 21.595], [8.638, 2.734, 23.176], [10.389, 9.138, 23.607], [8.568, 1.657, 19.544], [6.885, 3.885, 23.602], [5.134, 1.472, 21.595], [6.889, 1.445, 23.546], [8.484, 6.721, 19.481], [1.648, 7.057, 19.459], [5.138, 6.723, 21.598], [8.773, 8.242, 18.123], [5.136, 2.735, 23.176], [8.637, 4.203, 21.788], [8.643, 1.475, 21.593], [10.387, 5.32, 22.081], [1.64, 6.722, 21.598], [6.888, 0.068, 22.08], [10.43, 0.401, 20.042], [3.388, 3.888, 23.609], [3.392, 4.83, 15.921], [6.887, 5.32, 22.081], [3.388, 0.07, 22.086], [8.568, 5.298, 17.993], [6.778, 8.711, 16.382], [3.455, 5.456, 19.938], [1.071, 8.105, 17.597], [3.368, 2.853, 19.418], [1.641, 9.449, 21.789], [8.639, 7.987, 23.177], [6.832, 0.252, 19.947], [3.388, 6.695, 23.553], [10.388, 1.446, 23.553], [5.135, 4.201, 21.786], [3.336, 0.452, 19.956], [6.888, 9.136, 23.606], [6.911, 2.69, 19.426], [10.151, 2.834, 19.106], [7.354, 4.48, 14.453], [6.814, 5.649, 20.007], [8.551, 7.055, 14.909], [3.866, 9.652, 12.951], [6.962, 6.449, 12.412], [6.431, 8.75, 13.491], [6.825, 4.274, 17.587], [1.488, 1.387, 16.417], [8.686, 0.321, 18.024], [0.019, 8.764, 13.396], [3.978, 8.798, 16.338], [5.269, 0.102, 13.443], [5.446, 0.257, 15.169], [3.167, 0.94, 16.157], [6.965, 7.838, 14.925], [4.55, 7.172, 12.333], [6.629, 8.065, 19.355], [10.245, 7.572, 16.055], [3.95, 3.073, 14.987], [6.17, 5.31, 13.494]]}, "structure_after_r2SCAN": {"cell_angstrom": [10.5, 10.5, 29.0], "elements": "O O O O O O O O O Si O O Si Si O Si Si Si O O O O O O O Si O O O O O Si O O O O O O O O O O Si Si Si O Si O O O Si O O O Si Si O O Si Si Si O Si O Si Si O O Si O Si Si O Hf O O Hf Hf Hf O O Hf Hf O O O O Hf O O O O Hf Hf Hf Hf Hf O O O O Hf Hf O O O Hf O Hf O O O Hf Hf O O Hf O O Hf O Hf O O O Hf Hf O O O O O O Hf O O O O O O O O O O O O O O Hg Al O Hg O Al O O Al O O Hg Hg Al", "tags": "011011101101010001010010001001110010000111001101111111010001000001001111211122121221111211221111112221122222122211212222221212211111221222121111111111111111111111", "positions_angstrom": [[2.528, 2.356, 7.93], [2.319, 8.447, 11.098], [-0.268, 1.353, 15.115], [9.384, 2.866, 5.657], [4.986, 4.361, 12.319], [0.222, 3.9, 11.531], [2.442, 7.895, 13.812], [5.701, 1.542, 8.315], [4.717, 2.142, 10.768], [1.402, 7.661, 10.061], [9.777, 0.232, 5.926], [1.164, 6.177, 10.725], [1.121, 2.605, 8.704], [9.952, 1.895, 13.616], [4.651, 5.591, 5.387], [5.046, 5.304, 8.541], [5.757, 1.38, 6.702], [9.018, 8.984, 9.75], [10.267, 6.33, 7.742], [8.919, 1.204, 12.596], [6.161, 8.542, 8.044], [0.676, 4.146, 8.547], [9.489, 3.422, 13.716], [8.3, 8.687, 6.375], [2.06, 7.514, 8.528], [2.782, 2.344, 6.311], [2.711, 3.409, 11.872], [6.246, 7.569, 5.601], [6.214, 5.723, 7.509], [7.989, 7.722, 9.548], [-0.074, 8.311, 10.226], [10.324, 5.372, 11.174], [2.756, 3.814, 5.623], [6.211, 10.37, 6.228], [7.317, 1.993, 10.394], [10.495, 1.789, 7.862], [9.468, 9.701, 8.381], [2.093, 6.323, 6.218], [4.251, 1.66, 6.089], [6.03, 8.651, 10.81], [1.245, 1.996, 10.178], [8.397, 10.075, 10.744], [6.706, 8.83, 6.547], [8.045, 3.649, 6.243], [5.926, 7.888, 12.238], [4.352, 2.065, 13.412], [3.29, 5.213, 6.206], [4.494, 0.32, 17.698], [0.902, 1.775, 12.85], [5.225, 6.587, 9.541], [4.259, 2.985, 12.065], [5.658, 3.986, 9.283], [6.429, 0.626, 12.416], [9.779, 6.115, 12.551], [1.117, 7.121, 7.256], [7.727, 0.854, 11.555], [1.428, 1.684, 5.662], [7.371, 4.934, 5.415], [9.78, 4.975, 8.508], [1.302, 2.717, 11.626], [6.162, 5.963, 5.904], [6.855, 2.518, 6.266], [9.676, 9.382, 6.81], [8.59, 4.231, 7.683], [10.389, 1.69, 6.23], [6.345, 7.805, 9.461], [3.717, 4.89, 7.736], [0.492, 8.458, 6.565], [3.717, 10.507, 16.218], [9.238, 5.32, 9.994], [5.895, 2.418, 9.68], [3.224, 8.5, 12.45], [2.584, 9.263, 23.52], [2.636, 4.528, 17.958], [0.497, 0.576, 17.774], [4.315, 3.367, 17.392], [0.836, 2.862, 23.089], [0.836, 8.111, 23.087], [-0.747, 4.596, 17.924], [6.087, 6.822, 23.456], [2.567, 8.203, 19.434], [2.585, 5.447, 21.989], [4.336, 8.11, 23.088], [9.567, 5.734, 19.746], [5.248, 6.479, 14.72], [0.999, 3.12, 17.391], [4.076, 6.261, 17.699], [9.589, 0.197, 21.988], [9.543, 4.966, 15.984], [0.939, 5.715, 17.932], [9.583, 4.012, 23.513], [4.334, 9.577, 21.7], [0.993, 1.731, 19.377], [4.349, 1.72, 19.281], [4.212, 7.134, 19.515], [9.576, 9.67, 18.394], [8.667, 5.069, 14.273], [-0.794, 8.325, 19.844], [9.586, 6.823, 23.456], [2.587, 1.572, 23.462], [0.836, 4.326, 21.698], [6.267, 9.618, 17.958], [3.74, 7.08, 15.893], [7.838, 9.581, 21.696], [0.838, 1.6, 21.508], [7.839, 6.852, 21.501], [7.836, 2.86, 23.082], [9.586, 9.264, 23.513], [7.758, 1.755, 19.443], [6.083, 4.011, 23.509], [4.332, 1.598, 21.502], [6.087, 1.571, 23.452], [7.728, 6.899, 19.398], [0.879, 7.187, 19.382], [4.336, 6.849, 21.504], [7.99, 8.397, 17.942], [4.334, 2.861, 23.083], [7.835, 4.329, 21.694], [7.841, 1.601, 21.5], [9.585, 5.446, 21.987], [0.838, 6.848, 21.504], [6.086, 0.195, 21.987], [9.634, 0.532, 19.923], [2.586, 4.014, 23.515], [2.808, 5.194, 15.78], [6.085, 5.446, 21.987], [2.586, 0.196, 21.993], [7.847, 5.495, 17.897], [5.735, 8.35, 16.447], [2.667, 5.609, 19.818], [0.365, 8.29, 17.529], [2.666, 2.984, 19.328], [0.838, 9.575, 21.696], [7.837, 8.113, 23.084], [6.051, 0.352, 19.818], [2.585, 6.821, 23.459], [9.586, 1.572, 23.459], [4.333, 4.328, 21.693], [2.557, 0.57, 19.855], [6.086, 9.262, 23.512], [6.106, 2.807, 19.277], [9.344, 2.941, 18.984], [6.873, 4.421, 14.387], [6.059, 5.809, 19.905], [8.121, 7.138, 14.842], [3.777, 9.952, 12.702], [6.788, 6.536, 12.466], [6.195, 8.834, 13.55], [6.088, 4.474, 17.508], [0.906, 1.577, 16.375], [7.874, 0.431, 17.889], [0.611, 7.277, 13.297], [3.141, 8.981, 16.259], [5.093, 0.298, 13.451], [4.939, 0.237, 15.188], [2.573, 1.156, 16.005], [6.482, 7.798, 14.954], [4.374, 7.398, 12.285], [5.888, 8.241, 19.311], [9.611, 7.66, 16.088], [3.7, 3.3, 15.044], [5.818, 5.373, 13.379]]}, "run_times": ["melt and quench of 2 cells with the learned potential PET-MAD, 64 runs (162 atoms): 2,296 to 6,358 s each on 4 vCPUs (AMD EPYC, Intel Xeon).", "r²SCAN relaxation, 126 runs (162 atoms): 115 to 1,462 s each on 16 vCPUs (AMD EPYC, Intel Xeon).", "HSE06 single point, 4 runs (162 atoms): 617 to 666 s each on 16 vCPUs (AMD EPYC)."]}